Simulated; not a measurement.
{"formula": "Pd7AuTe2", "space_group": "I4/mmm", "property": "optical response and colour of a metal", "method": {"name": "r²SCAN", "program": "dft", "known_error": "In our tests on 21 metals, its reflectance near 633 nm missed the measured one by 4 percentage points in the median, but by 19 to 28 in copper, TiN and AuAl₂, and in an earlier test by 38 in VN."}, "notes": ["The spectrum is that of independent particles, without local fields or spin–orbit coupling. The free electrons' damping isn't calculated, but taken as 0.1 eV. The transitions between bands are smeared by 0.1 eV, and their lifetimes, which would smooth peaks and dips, are left out.", "A reflectance is a flat surface's at normal incidence, and the colour is that of its mirror reflection in daylight. They and ε are means over polarisations. The film is free-standing and has that mean ε, and the sunlight is AM1.5G. The sphere is far smaller than the wavelength, and a value for a range is a mean over photon energy.", "The lowest plasmon is taken as the first energy at which ε₁ rises through zero with an ε₂ under 2, or under 5 if that zero is sharp. The strongest peak of energy loss can lie far higher. Over 8 eV ε₁ often grazes zero, so the plasmon can be many eV wide, and another zero could have counted. Its energy hasn't been tested against measurement."], "structure": {"cell": {"a": 4.016, "c": 22.372}, "sites": [["Pd", "2a", 0, 0, 0], ["Pd", "4d", 0, 0.5, 0.25], ["Pd", "8g", 0, 0.5, 0.0892], ["Au", "2b", 0, 0, 0.5], ["Te", "4e", 0, 0, 0.1665]], "relaxed_in": "r²SCAN", "starting_structure": "a calculated one from the Alexandria database"}, "values": {"unscreened_plasma_energy_of_free_electrons_eV": 4.38, "least_unscreened_plasma_energy_over_polarisations_eV": 3.86, "polarisation_of_plasmon_and_onset": "along c", "lowest_plasmon_eV": 22.01, "interband_onset_eV": null, "reflectance_percent": {"450 nm": 55, "550 nm": 61, "633 nm": 59, "650 nm": 59}, "permittivity_at_633_nm": {"ε1": -4.8, "ε2": 22}, "interband_ε2": {"0.5 eV": 89, "0.75 eV": 38, "1 eV": 32, "1.25 eV": 25, "1.5 eV": 22, "2 eV": 21, "3 eV": 10, "5 eV": 4.2}, "plasmonic_quality_−ε1/ε2_at_633_nm": 0.22, "colour_CIELAB": {"L*": 82, "a*": -2, "b*": 5, "C*": 5}, "sunlight_absorbed_by_an_opaque_piece_percent": 37, "daylight_through_a_10_nm_film_percent": 24, "width_of_hyperbolic_range_eV": 0.0, "absorption_of_a_small_sphere_in_water_um2_per_um3": {"400 to 700 nm": 19, "700 to 1350 nm": 5.5}, "mean_interband_ε2_from_800_to_2500_nm": 36}, "ground_state": {"method": "r²SCAN", "program": "dft", "energy_above_hull_meV_per_atom": 44, "magnetic_order": "none"}, "notes_on_the_results": {"notes": ["The free electrons' plasma energy is 4.38 eV (3.9 across c and 5.3 along c). The plasmon is given for light polarised along c, where the crystal conducts best. That polarisation's ε₁ first rises through zero at 5.76 eV, but with an ε₂ of 3.4 that is too damped to count as a plasmon. With such a loss a zero counts only if its width is under a fifth of its energy, and this one's width is 2.91 eV. The lowest zero that is sharp, or has little loss, is the plasmon at 22.01 eV.", "For light polarised along c, the ε₂ of the transitions between bands is already over 1 at 0.3 eV, the lowest energy that is looked at, so no onset is given. A clear window, in which it stays under 1 just above the plasmon, is looked for only where the plasmon lies under 5 eV.", "At 633 nm, depending on the polarisation, it reflects 59% across c and 61% along c, a contrast of 3 points by the unrounded values.", "Between 0.5 and 5 eV, a small sphere of it in water absorbs with its most prominent peak at 4.99 eV, where its cross-section for each volume is 98 μm² per μm³ and ε is −2.8 + 3.1i for the polarisation that absorbs most. The sphere's plasmon needs ε₁ near −3.5 and a small ε₂.", "From 4.80 eV to 5.76 eV, ε₁ is negative for one polarisation and positive for another, and that is the widest of several such stretches. But to count as hyperbolic it has to be larger in size than ε₂ in both, and no such range is 0.05 eV wide. Within that stretch it comes nearest at 5.41 eV, where ε is 0.92 + 4.6i across c and −0.63 + 3.2i along c."]}, "run_times": {"this_property": ["r²SCAN single point with independent-particle optics (10 atoms, 324 k-points, 162-point k-mesh for the optics, 179 bands, k·p interpolation between the k-points): 96 s on 4 vCPUs (AMD EPYC)."]}}